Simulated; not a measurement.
{"formula": "Ba2BiFeS5", "space_group": "Pnma", "property": "the elastic constants, and the bulk, shear and Young's moduli, in HSE06+D3", "method": {"name": "small strains in HSE06, starting from the crystal as relaxed in HSE06+D3", "program": "dft", "run_in": "HSE06+D3", "as_run": ["The DFT code strained the relaxed crystal in HSE06+D3. Its stresses aren't corrected for its coarse k-mesh, since we make no such correction for a magnetic insulator."], "by_quantity": ["bulk modulus: HSE06+D3, Hill's mean"], "in_general": "The crystal is relaxed in HSE06, with D3 dispersion if its ground state is in HSE06+D3 or has layers, chains or molecules, and strained slightly along each independent direction, in its magnetic order. Each cell's atoms are relaxed on a coarse k-mesh, and r²SCAN's change of stress on a fine one corrects for that, except in magnetic, correlated or nearly gapless insulators. The moduli are Hill's means at 0 K. The DFT code relaxes the crystal and each strained cell's atoms, and gives the stresses. Our own scripts combine them and fit the constants."}, "notes": ["The DFT code strained the relaxed crystal in HSE06+D3. Its stresses aren't corrected for its coarse k-mesh, since we make no such correction for a magnetic insulator."], "values": {"bulk_modulus_in_HSE06+D3_in_GPa": 38, "shear_modulus_in_HSE06+D3_in_GPa": 22, "Young's_modulus_in_HSE06+D3_in_GPa": 56}, "structure": {"cell": {"a": 11.95, "b": 8.839, "c": 8.633}, "sites": [["Ba", "8d", 0.1779, 0.011, 0.1134], ["Bi", "4c", 0.4862, 0.25, 0.9584], ["Fe", "4c", 0.4055, 0.25, 0.3287], ["S", "4c", 0.0052, 0.25, 0.958], ["S", "4c", 0.2228, 0.25, 0.3839], ["S", "4c", 0.2844, 0.25, 0.8687], ["S", "8d", 0.0543, 0.5463, 0.6801]], "relaxed_in": "HSE06+D3", "starting_structure": "a measured one from the Crystallography Open Database"}, "notes_on_the_results": {"notes": ["Elastic constants in GPa (atoms relaxed under strains of about 1%, x along a and y in the plane of a and b, averaged over magnetic domains): C₁₁ = 80.9, C₁₂ = 23.7, C₁₃ = 14.9, C₂₂ = 83.0, C₂₃ = 38.8, C₃₃ = 43.4, C₄₄ = 38.5, C₅₅ = 19.8, C₆₆ = 21.4.", "A polycrystal, by Hill's mean: bulk modulus 37.5 GPa, shear modulus 22.2 GPa, Young's modulus 55.6 GPa, Poisson's ratio 0.25."]}, "run_times": {"this_calculation": ["HSE06+D3 relaxation in a fixed cell for the elastic constants, 9 runs (72 atoms, 2 k-points, spin-polarised): from 59 s (5 steps) to 4.2 min (4 steps) on 32 vCPUs, summing to 16 min."]}}